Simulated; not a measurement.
{"formula": "FePtGaO6", "space_group": "P-31c", "property": "altermagnetism and spin splitting", "method": {"name": "r²SCAN+U (U = 2.5 eV on Fe)", "program": "dft", "known_error": "Its classing of a given order agreed with a second analysis for all 137 antiferromagnets in our tests, and r²SCAN overstated the largest splitting by 40% in the one metal that we set against photoemission (Yang et al., arXiv:2405.12575)."}, "notes": ["These values belong to the calculated collinear order, which may well not be the real one, and another order would have others.", "The remaining notes are on the crystal's structure and ground state.", "With spin–orbit coupling a gap in r²SCAN+U is usually too narrow, so it needn't be nearer the real one than the gap without.", "The magnetic orders were compared without spin–orbit coupling, which is strong on Pt, and can change which is lowest.", "r²SCAN+U can choose the wrong magnetic order, or give one to a crystal that really has none."], "caution": "The crystal's structure or ground state is in some doubt; see the notes after the results.", "values": {"is_altermagnet": true, "largest_spin_moment_within_a_sphere_μB": 3.99, "wave_type": "g", "mean_splitting_in_the_top_1_eV_of_filled_states_eV": 0.025, "mean_splitting_in_the_bottom_1_eV_of_empty_states_eV": 0.023, "largest_splitting_in_those_filled_states_eV": 0.191, "is_clearly_below_other_sorts_of_order": false, "best_other_order_less_best_altermagnet_meV_per_magnetic_atom": null}, "structure": {"cell": {"a": 5.024, "c": 8.572}, "sites": [["Fe", "2b", 0, 0, 0], ["Pt", "2c", "1/3", "2/3", 0.25], ["Ga", "2d", "2/3", "1/3", 0.25], ["O", "12i", 0.0009, 0.3424, 0.1281]], "relaxed_in": "r²SCAN+U (U = 2.5 eV on Fe)", "starting_structure": "a calculated one from the Alexandria database"}, "ground_state": {"method": "r²SCAN+U", "program": "dft", "energy_above_hull_meV_per_atom": 143, "magnetic_order": "antiferromagnetic", "kind_of_order_is_decided_in_this_method": false}, "notes_on_the_results": {"notes": ["In the calculated order, spins are opposed in half of the Fe–Pt pairs at 3.61 Å and in all of the Fe–Fe pairs at 4.29 Å. The real crystal's pattern can be another.", "It is an altermagnet, of g-wave type. No translation or inversion takes one spin's atoms to the other's, but a glide reflection does. So the two spins' bands are split, with a sign that changes across four surfaces through Γ. Of the orders that were searched, the best that isn't an altermagnet came out no higher than it. That compares the best order of each sort on the structure and k-points of the search's rougher runs, and so leaves out what each gains by relaxing. An order that alternates from cell to cell is no altermagnet. For each of the 3 distinct ways to double the cell, the one that is most like this order was also run, with no atom moved from this order's own relaxed structure. The lowest of those, which alternates across the (001) planes, lies 5.5 meV per Fe or Pt atom higher.", "The splittings leave out spin–orbit coupling, and are between each band and the same band of the other spin at its k-point. A mean splitting is over a mesh of 1,009 k-points that is skewed to keep off the planes where symmetry allows no splitting. The largest splitting found in the top 1 eV of the filled states is 0.19 eV, between −0.44 and −0.25 eV from the valence top, at a point near k = (0.32, −0.01, 0.23). Bands are paired in order of energy, which understates a splitting where they cross. Here k is in the reciprocal axes of the conventional cell. Spin–orbit coupling can quench or turn the moments of Pt, so the real order is unsure.", "The remaining notes are on the crystal's structure and ground state.", "In its magnetic order, a distortion shifts atoms by up to 0.06 Å, which is averaged out in the structure that is given.", "The crystal has moments on Pt, which has no U, and in our tests on such compounds so narrow a gap in r²SCAN+U was typically a seventh of HSE06's."]}, "run_times": {"this_property": ["r²SCAN+U single point with band energies (18 atoms, 320 k-points, bands at 504 k-points, spin-polarised): 1.8 min on 16 vCPUs (AMD EPYC).", "r²SCAN+U single point, 4 runs (spin-polarised): from 13 s (18 atoms, 144 k-points) to 61 s (36 atoms, 72 k-points) on 16 vCPUs (AMD EPYC), summing to 2.4 min.", "Together these used 66 vCPU-minutes."]}}